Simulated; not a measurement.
{"formula": "La4PdGa", "space_group": "C2/c", "property": "plasma frequency and Fermi velocity", "method": {"name": "r²SCAN", "program": "The DFT code and BoltzTraP2 26.3.1", "known_error": "In our tests on 28 metals, its plasma frequencies missed the measured ones by 13% in the median and were mostly too high, most of all in the magnets Fe and FeSn, at 1.7 and 2.6 times the measured."}, "notes": ["BoltzTraP2 interpolated the bands from 10094 irreducible k-points. The sums over the Fermi surface are at 300 K, without spin–orbit coupling. The plasma frequency is Drude's, unscreened. All electrons are taken to have one mean free path λ, which isn't calculated. Correlations that make electrons heavier are left out."], "structure": {"cell": {"a": 8.928, "b": 14.421, "c": 6.107, "beta": 116.69}, "sites": [["La", "8f", 0.1204, 0.1956, 0.0791], ["La", "8f", 0.2066, 0.4271, 0.3303], ["Pd", "4e", 0, 0.9979, 0.25], ["Ga", "4e", 0, 0.6184, 0.25]], "relaxed_in": "r²SCAN", "starting_structure": "a calculated one from the Alexandria database"}, "values": {"plasma_frequency_eV": 2.25, "rms_fermi_velocity_1e5_m_per_s": 2.56, "resistivity_times_mean_free_path_1e-16_ohm_m2": 26.9, "lowest_plasma_frequency_eV": 2.15, "highest_plasma_frequency_eV": 2.42, "resistivity_times_mean_free_path_along_best_axis_1e-16_ohm_m2": 22.8, "resistivity_times_mean_free_path_along_worst_axis_1e-16_ohm_m2": 30.4}, "ground_state": {"method": "r²SCAN", "program": "dft", "energy_above_hull_meV_per_atom": 58, "magnetic_order": "none"}, "notes_on_the_results": {"notes": ["The plasma frequency is 2.42 eV at 12° from c, 2.17 along b and 2.15 at 12° from the normal to the bc plane, with a root mean square of 2.25. On their own k-mesh, these sums have 0.87 states per eV and atom at the Fermi level.", "The resistivity times λ is 22.8 × 10⁻¹⁶ Ω m² at 9° from c, 28.9 along b and 30.4 at 9° from the normal to the bc plane, with a harmonic mean of 26.9."]}, "run_times": {"this_property": ["r²SCAN single point with band energies, 20 runs (12 atoms, 144 k-points): from 28 s (bands at 77 k-points) to 2.2 min (bands at 1,256 k-points) on 16 vCPUs, summing to 23 min.", "BoltzTraP2, band interpolation and Boltzmann transport, 4 runs (12 atoms): from 3 s (9 bands, 498 irreducible k-points) to 8 s (10 bands, 1,256 irreducible k-points) on 4 vCPUs (AMD EPYC), summing to 19 s.", "BoltzTraP2, band interpolation and Boltzmann transport, 2 runs (12 atoms, 10 bands): 28 s (3,682 irreducible k-points) and 5.0 min (10,094 irreducible k-points) on 32 vCPUs (AMD EPYC).", "Together these used 9.2 vCPU-hours."]}}